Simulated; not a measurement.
{"formula": "BS", "space_group": "R-3m", "property": "refractive index and optical absorption", "method": {"name": "r²SCAN+rVV10 by independent particles, moved to HSE06's gap, without excitons, local fields, phonons or spin–orbit coupling", "program": "dft", "known_error": "In our tests on 54 crystals with direct gaps over 1.2 eV, it missed the refractive index measured below the gap by 3% on average, while Abbe numbers were about a quarter too high, and absorption near the edge was often only half the measured."}, "notes": ["Local fields would lower the index and the absorption most for light polarised perpendicular to its layers. In our tests on four layered semiconductors, that index less the one within the layers was 0.2 to 0.6 too high, so a large birefringence may be half the real one, and a small one many times too small or of the wrong sign.", "The onsets share the error of HSE06's gap. In our tests on 150 semiconductors to which it gave 1 to 4 eV, HSE06 missed the measured gap by 0.3 eV on average, and was up to about 1 eV too narrow in ionic ones.", "Coordinates of k are in the reciprocal axes of the conventional cell.", "The remaining notes are on the crystal's structure and ground state.", "The gap in r²SCAN+rVV10 is typically 20 to 30% too narrow, by our tests."], "caution": "Some of these results are doubtful; see the notes after them.", "structure": {"cell": {"a": 3.05, "c": 20.443}, "sites": [["B", "6c", 0, 0, 0.0415], ["S", "6c", 0, 0, 0.251]], "relaxed_in": "r²SCAN+rVV10", "starting_structure": "a calculated one from the Open Quantum Materials Database"}, "values": {"refractive_index_at_long_wavelengths": 2.41, "electronic_permittivity": 5.82, "refractive_index_at_589_nm": 2.49, "refractive_index_at_589_nm_by_polarisation": {"across c": 2.62, "along c": 2.2}, "birefringence_at_long_wavelengths": 0.383, "birefringence_at_589_nm": 0.42, "abbe_number": 27, "onset_of_direct_absorption_at_1_per_μm_eV": 4.28, "onset_above_band_gap_eV": 1.33, "onset_of_direct_absorption_at_10_per_μm_eV": 4.69, "direct_absorption_at_589_nm_per_μm": 0, "efficiency_of_an_ideal_solar_cell_0.5_μm_thick_by_direct_absorption_percent": 0.0}, "ground_state": {"method": "r²SCAN+rVV10", "program": "dft", "energy_above_hull_meV_per_atom": 0, "magnetic_order": "none"}, "notes_on_the_results": {"notes": ["Every transition is moved up by 0.87 eV, which makes the least direct gap 4.27 eV, as in HSE06. The band gap in HSE06 is 2.95 eV, and without phonons nothing is absorbed between the two.", "The transition across r²SCAN+rVV10's least direct gap, at the zone-boundary point k = (0, 0, 1.5), is allowed: its Kane energy 2|p|²/m is 1.4 eV, as a mean over polarisations (2.1 across c and 0.00 along c). That is summed over the 2 transitions within about 0.03 eV of the lowest.", "The polarisations' onsets lie close together: their spread, from where one reaches 1 per μm to where all do, is 0.07 eV.", "Up to 11 eV, the mean ε₂, smoothed, has peaks of 17 at 7.6 eV and 17 at 8.2 eV.", "Sunlight (AM1.5G) offers 2.1 mA/cm² above the band gap of 2.95 eV, of which a film 500 nm thick on a mirror, with no reflection at its front, absorbs 0.0. With only the radiative loss of a perfect absorber with that gap, a film's efficiency would be 0.0%. That counts only direct absorption. With so indirect a gap a real film also absorbs with a phonon's help, as silicon does, and could be far more efficient."]}, "run_times": {"this_property": ["HSE06 single point with band energies (4 atoms, 200 k-points, bands at 3 k-points): 17 s on 16 vCPUs (Intel Xeon).", "r²SCAN+rVV10 single point with independent-particle optics, 2 runs (4 atoms, 432 k-points): 3 s (1 k-point for the optics, 8 empty bands) and 14 s (13 empty bands) on 4 vCPUs (AMD EPYC).", "Together these used 5.7 vCPU-minutes."]}}